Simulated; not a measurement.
{"formula": "Co3Ni2Ir2", "space_group": "C2/m", "property": "electric field gradients and quadrupole couplings", "method": {"name": "r²SCAN", "program": "our DFT code", "known_error": "These runs use our DFT code's usual PAW data, as the ground state did."}, "notes": ["The gradients are for atoms at rest. Vzz is the tensor's principal value of largest size. A coupling is the size of eQVzz/h, for the isotope's tabulated quadrupole moment Q (Stone, IAEA, INDC(NDS)-0833, 2021). A site's number counts its element's sites in the structure's order.", "Spin–orbit coupling is left out, which can move the gradients at and beside Ir. In our tests it moved some heavy elements' by next to nothing, and Bi's in Bi₂Se₃ by over half.", "The gradients are those of the magnetic state, whose order, uneven filling of the orbitals or slight distortion can give a site a gradient or an asymmetry that the structure's symmetry forbids. Where it makes a site's atoms differ, the largest is given. An NQR line leaves out the hyperfine field of that order, which would split it.", "The remaining notes are on the crystal's structure and ground state.", "r²SCAN puts the magnetic metals Cr, Fe and Co too low in energy beside many of their compounds, so one that has been made can seem unstable, most of all where that element is among its competing phases.", "r²SCAN can give a metal moments that are too large, or that the real one lacks, and can choose the wrong order."], "caution": "Some of these results are doubtful; see the notes after them.", "values": {"sites": {"Co1": {"Vzz_1e21_V_per_m2": -2.68, "asymmetry": 0.06, "isotope": "59Co", "quadrupole_coupling_size_MHz": 27.3, "highest_NQR_line_MHz": 5.84}, "Co2": {"Vzz_1e21_V_per_m2": 2.32, "asymmetry": 0.16, "isotope": "59Co", "quadrupole_coupling_size_MHz": 23.5, "highest_NQR_line_MHz": 5.03}, "Ni": {"Vzz_1e21_V_per_m2": -1.2, "asymmetry": 0.28, "isotope": "61Ni", "quadrupole_coupling_size_MHz": 4.72, "highest_NQR_line_MHz": 2.39}, "Ir": {"Vzz_1e21_V_per_m2": -6.74, "asymmetry": 0.87, "Vzz_axis": "along b (towards a neighbouring Ir)", "isotope": "191Ir", "quadrupole_coupling_size_MHz": 133, "highest_NQR_line_MHz": 74.4}}}, "structure": {"cell": {"a": 10.922, "b": 2.614, "c": 6.254, "beta": 110.6}, "sites": [["Co", "2a", 0, 0, 0], ["Co", "4i", 0.2889, 0, 0.871], ["Ni", "4i", 0.4229, 0, 0.2771], ["Ir", "4i", 0.1397, 0, 0.4208]], "relaxed_in": "r²SCAN", "starting_structure": "a calculated one from the Alexandria database"}, "ground_state": {"method": "r²SCAN", "program": "our DFT code", "energy_above_hull_meV_per_atom": 62, "magnetic_order": "ferromagnetic"}, "notes_on_the_results": {"notes": ["By Löwdin's projections in our DFT code, Ir's d orbitals hold 8.03 electrons, and dxy + dx²−y² − (dxz + dyz)/2 − dz² is +0.12, with z along the axis of Vzz. These counts move charge from anions to cations, so they compare only between sites with like neighbours, and to about 0.03 electron. A positive imbalance makes Vzz more positive, but uneven p orbitals, which aren't counted, often outweigh it.", "The gradient at Ir is less sure than the known error says.", "The gradient at Ni is less sure than the known error says. In our repeats of gradients over 0.3 × 10²¹ V/m² that passed our other checks, our DFT code's and VASP's sizes differed by over a quarter at 17 of 48 sites of Ni, against 4% of the sites of most other elements.", "At Co1, Co2 and Ni, a coarser mesh of k-points may change the gradient by up to a quarter, or by 0.04 × 10²¹ V/m² where it is small.", "Where the asymmetry is near 1, Vzz's sign and axis say little."]}, "run_times": {"this_property": ["Our DFT code, r²SCAN single point with electric field gradients (7 atoms, 5,082 k-points, spin-polarised): 2.8 min on 16 vCPUs (Intel Xeon).", "Our DFT code, r²SCAN single point with electric field gradients on a coarser k-mesh as a check (7 atoms, 2,304 k-points, spin-polarised): 49 s on 16 vCPUs (Intel Xeon).", "Our DFT code, r²SCAN single point (7 atoms, 1,152 k-points, spin-polarised): 81 s on 16 vCPUs (Intel Xeon).", "Together these used 79 vCPU-minutes."]}}